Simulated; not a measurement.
{"formula": "CaGeO3", "space_group": "I4_1/a", "property": "point defect", "of": {"defect": "Ca on Ge's site", "site": ["Ge", "4b", 0, 0.25, 0.625]}, "method": {"name": "r²SCAN supercell at one k-point, searched from several starting structures in PBEsol, corrected for its size, and set against HSE06's band edges", "program": "VASP 6.6.1, with our DFT code for the band edges and the permittivity, and pydefect 0.10.1 for the correction", "known_error": "This sort of defect wasn't checked systematically, but donors' levels deeper than 0.1 eV were 0.4 eV from measured ones on average, and anion vacancies' 0.6 eV, and localised holes were up to 0.8 eV too deep; formation energies were 0.5 eV off for Schottky and Frenkel pairs, nearly all in halides, and a like calculation of neutral oxygen vacancies was 0.8 eV off."}, "notes": ["The remaining notes are on the crystal's structure and ground state.", "The measured crystal that matches it was made under high pressure, and may be only metastable at normal pressure.", "The gap in r²SCAN is typically 20 to 30% too narrow, by our tests."], "caution": "Some of these results are doubtful; see the notes after them.", "structure": {"origin_choice": 2, "cell": {"a": 12.519, "c": 12.363}, "sites": [["Ca", "8c", 0, 0, 0], ["Ca", "8e", 0, 0.25, 0.373], ["Ca", "16f", 0.1244, 0.0034, 0.2473], ["Ge", "4a", 0, 0.25, 0.125], ["Ge", "4b", 0, 0.25, 0.625], ["Ge", "8d", 0, 0, 0.5], ["Ge", "16f", 0.1266, 0.0148, 0.7429], ["O", "16f", 0.0305, 0.0666, 0.8292], ["O", "16f", 0.0406, 0.1468, 0.5346], ["O", "16f", 0.0423, 0.4569, 0.3606], ["O", "16f", 0.0677, 0.3332, 0.0331], ["O", "16f", 0.1391, 0.4739, 0.5563], ["O", "16f", 0.1717, 0.0384, 0.0503]], "relaxed_in": "r²SCAN", "starting_structure": "a measured one from the Crystallography Open Database"}, "values": {"host_band_gap_eV": 4.58, "stable_charges": [0, -1, -2], "further_charges_may_be_stable": true, "transition_levels": [{"charges": "0/-1", "above_valence_band_eV": null, "below_conduction_band_eV": null}, {"charges": "-1/-2", "above_valence_band_eV": 1.7, "below_conduction_band_eV": 2.88, "kind": "hole localised at the defect"}], "formation_energy_with_fermi_level_at_valence_band_top_eV": {"0": null, "-1": 5.02, "-2": 6.72}, "formation_energy_with_fermi_level_in_mid_gap_eV": 2.14, "growth_for_these_energies": {"favours_the_defect": "most", "chemical_potentials_from_elements_at_0_K_eV": {"Ca": -5.84, "Ge": -3.53}, "in_equilibrium_with": ["O₂ gas at 1000 K and 1 bar", "solid Ca₂GeO₄ from the Materials Project"]}, "opposite_growth": {"chemical_potentials_from_elements_at_0_K_eV": {"Ca": -4.28, "Ge": 0.0}, "in_equilibrium_with": ["elemental Ge", "solid CaGe₂O₅ from the Materials Project"], "adds_to_formation_energy_eV": 1.96}, "unpaired_electrons": {"-1": 1, "-2": 0}, "capture_of_a_carrier": {"charge_before": -1, "captures": "electron", "zero_phonon_line_eV": 2.88, "relaxation_energy_eV": 1.44, "mean_phonon_energy_meV": 57, "huang_rhys_factor": 25.3, "classical_barrier_to_nonradiative_capture_eV": 0.36, "emission_peak_if_radiative_eV": 1.44, "emission_width_at_300_K_eV": 0.75}}, "ground_state": {"method": "r²SCAN", "program": "our DFT code", "energy_above_hull_meV_per_atom": 0, "magnetic_order": "none"}, "notes_on_the_results": {"notes": ["Charges from 0 to −2 were calculated, in a supercell of 80 atoms whose images lie 10.8 Å apart. There, at one mean-value k-point, away from Γ, VASP relaxed twelve defect structures with PBEsol, and then, with r²SCAN, the best at each charge that the defect held. A relaxation stops, often at its first step in the second functional, once it is predicted to gain under 4 meV more in the first or 8 meV in the second, and that gain is counted. One that runs out of steps may have up to 50 meV left. The size correction (after Kumagai and Oba) uses a static permittivity of 10.0 to 10.4 by axis. Of three sites it is on the one that is lowest at a charge of −2, by 0.13 and 3.60 eV in PBEsol. Its other charges were started only there, and on another site its levels may differ. Of the four sites that Ge has, only three were calculated.", "Aligned by the mean electrostatic potential, HSE06's valence-band top lies 0.81 eV below r²SCAN's, and its conduction-band bottom 0.34 eV above r²SCAN's, whose gap is 3.42 eV with the supercell's settings. Unless it is said below, a deep level stays put while those edges move, so its depth changes by that edge's shift.", "The level (0/−1) isn't given: a further hole may well be held like the one before it, but this method can't show how deeply. At the level (−1/−2) the hole is localised on a pair of O that were 2.72 Å apart. Its energy is taken from the orbital that it empties, in the distorted cell with that orbital filled, since r²SCAN would spread it out, and moves with the valence-band top from r²SCAN to HSE06. It isn't known whether the defect can turn positive.", "At a charge of −2, it has 4 O at 2.17 Å, where Ge had 4 O at 1.78 Å. At a charge of −1 the defect has the localised hole. It is shared by two O, which close from 2.72 to 2.36 Å and hold 63% and 25% of its orbital.", "At a charge of −1 the defect can capture an electron from the conduction-band bottom, which frees 2.88 eV. The atoms then move, by 2.6 amu^½ Å in mass-weighted distance, and give 1.44 eV to phonons, so the emission peaks at 1.44 eV. Of that relaxation, 0.39 eV is the correction for the cell's size, mostly for the ions' polarisation beyond it. The motion and its forces are only those within the cell. By the forces that set off that motion, the phonons' mean energy is 57 meV, and so the Huang–Rhys factor is 25. That makes the band 0.67 eV wide at half its height in the cold, and 0.75 eV at 300 K. The two states' parabolas cross 0.36 eV up, which is the classical barrier to capture without light. Any error in HSE06's gap passes into these energies. Stiff modes rule the phonons' mean energy, so the Huang–Rhys factor is a lower bound. In our tests in GaN, this method's emission peaks were 0.15 to 0.9 eV too low.", "These further numbers aren't settled. By r²SCAN's own states, at 0 and −2, without the trapped one, (0/−2) lies 0.51 eV above the valence-band top.", "By this method a hole also traps itself in the perfect crystal, by 0.90 eV, so no more than the rest of its depth binds it to the defect.", "These numbers aren't settled, and are only for information. With the Fermi level at the valence-band top, the formation energy came out at 4.79 eV or less at a charge of 0. A bound isn't a run's energy, but that of the next charge with a weakly bound carrier added.", "O₂ is taken as no richer than at 1000 K and 1 bar, and all else is at 0 K. With the Fermi level less than 1.22 eV below the conduction-band bottom its energy is below zero, so it would form until it had pushed the Fermi level back.", "Only the nearest neighbours are listed, so longer bonds may be left out. HSE06 often makes so wide a gap too narrow, by a few tenths of an eV or, in the widest, by over 2 eV, so levels may lie further from one edge or both than is given, and one just inside the true gap may be missed. The edges' error also passes into the formation energies of charged states, and of those with a shallow or localised carrier."]}, "run_times": {"this_property": ["Our DFT code, r²SCAN single point (80 atoms, 16 k-points): 16 s on 16 vCPUs (AMD EPYC).", "Our DFT code, HSE06 single point (80 atoms, 4 k-points): 3.2 min on 32 vCPUs (AMD EPYC).", "Our DFT code, r²SCAN single point with band energies (80 atoms, 3×3×3 k-mesh, bands at 4 k-points): 24 s on 16 vCPUs (AMD EPYC).", "Our DFT code, r²SCAN DFPT Γ-point phonons, permittivity and Born charges with their ground state (80 atoms, 16 k-points, further k-points of its own for the field's response): 5.7 min on 16 vCPUs (AMD EPYC).", "pydefect, finite-size charge corrections, 13 runs: 2 s each on 4 vCPUs, summing to 26 s.", "Its runs, timed or not, include those on the perfect crystal, and any on an element, but not those behind its hull of competing phases."]}}